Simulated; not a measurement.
{"formula": "NaBi2FeO6", "space_group": "R3", "property": "refractive index and optical absorption", "method": {"name": "r²SCAN+U by independent particles, moved to HSE06's gap, without excitons, local fields, phonons or spin–orbit coupling", "program": "dft", "known_error": "We have no test on magnets, and in our tests on 54 other crystals with direct gaps over 1.2 eV, it missed the refractive index measured below the gap by 3% on average."}, "notes": ["In a magnet one shift for all transitions is crude, and those within an ion's own shell, which colour many such crystals, are missing. If p, d or f levels of Bi form a band edge, spin–orbit coupling mixes them, which can brighten a weak or forbidden transition, though not one that parity forbids, and can shrink the spread between polarisations.", "The onsets share the error of HSE06's gap. In our tests on 44 magnetic insulators of 3d metals, HSE06 missed the measured gap, mostly an edge of absorption, by 0.7 eV on average, and was usually too wide.", "The remaining notes are on the crystal's structure and ground state.", "In our tests on oxides, the gap in r²SCAN with a U missed measured ones by 0.5 eV on average, and was about as often too wide as too narrow.", "r²SCAN+U can choose the wrong magnetic order, or give one to a crystal that really has none."], "caution": "Some of these results are doubtful; see the notes after them.", "structure": {"cell": {"a": 5.513, "c": 15.375}, "sites": [["Na", "3a", 0, 0, 0], ["Bi", "3a", 0, 0, 0.2116], ["Bi", "3a", 0, 0, 0.7246], ["Fe", "3a", 0, 0, 0.5183], ["O", "9b", 0.0085, 0.3866, 0.7901], ["O", "9b", 0.0633, 0.7002, 0.2749]], "relaxed_in": "r²SCAN+U (U = 2.5 eV on Fe)", "starting_structure": "a calculated one from the Alexandria database"}, "values": {"refractive_index_at_long_wavelengths": 2.4, "electronic_permittivity": 5.78, "refractive_index_at_589_nm": 2.7, "refractive_index_at_589_nm_by_polarisation": {"across c": 2.77, "along c": 2.58}, "birefringence_at_long_wavelengths": 0.016, "birefringence_at_589_nm": 0.195, "abbe_number": null, "onset_of_direct_absorption_at_1_per_μm_eV": 1.76, "onset_above_band_gap_eV": 0.17, "onset_of_direct_absorption_at_10_per_μm_eV": 2.4, "direct_absorption_at_589_nm_per_μm": 4.5, "efficiency_of_an_ideal_solar_cell_0.5_μm_thick_by_direct_absorption_percent": 24.2}, "ground_state": {"method": "r²SCAN+U", "program": "dft", "energy_above_hull_meV_per_atom": 27, "magnetic_order": "antiferromagnetic"}, "notes_on_the_results": {"notes": ["Every transition is moved up by 0.62 eV, which makes the least direct gap 1.74 eV, as in HSE06. The band gap in HSE06 is 1.59 eV, and without phonons nothing is absorbed between the two.", "The transition across r²SCAN+U's least direct gap is weak: its Kane energy 2|p|²/m is 0.42 eV, as a mean over polarisations (0.01 across c and 1.2 along c). No transition at that point up to 3.0 eV higher has a mean Kane energy of 1 eV.", "Some polarisation reaches 1 per μm at 1.74 eV, and at 2.22 eV all of them do, a spread of 0.47 eV. By axis, it is first reached at 2.16 eV across c and 1.74 eV along c.", "Up to 9 eV, the mean ε₂, smoothed by 0.1 eV, has peaks of 4.6 at 2.6 eV, 5.4 at 4.1 eV, 5.9 at 5.7 eV and 6.3 at 7.0 eV.", "Light of 589 nm lies above the direct gap, so the index there is the real part of a complex one, which we haven't tested and which can change fast with the wavelength. The mean index rises by 0.1805 from 656 to 486 nm, for an Abbe number of 9.4, which doesn't count, since the crystal absorbs at or near those wavelengths.", "Sunlight (AM1.5G) offers 25.9 mA/cm² above the band gap of 1.59 eV, of which a film 500 nm thick on a mirror, with no reflection at its front, absorbs 20.5 by direct transitions. With only the radiative loss of a perfect absorber with that gap, a film's efficiency would be 24.2%.", "The order of its spins splits polarisations that the given structure makes alike, so the spread of the onsets is unsure, and the birefringence may owe something to that order."]}, "run_times": {"this_property": ["HSE06 single point (20 atoms, 32 k-points, spin-polarised): 31 s on 16 vCPUs (AMD EPYC).", "r²SCAN+U single point with independent-particle optics (20 atoms, 200 k-points, 160 bands, k·p interpolation between the k-points, spin-polarised): 4.3 min on 16 vCPUs (Intel Xeon).", "r²SCAN+U single point with independent-particle optics (20 atoms, 200 k-points, 1 k-point for the optics, 36 empty bands, spin-polarised): 2.6 min on 16 vCPUs (Intel Xeon).", "Together these used 2.0 vCPU-hours."]}}